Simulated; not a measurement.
{"formula": "NiV2S4", "space_group": "Fd-3m", "property": "relaxed structure and formation energy", "method": {"name": "r²SCAN", "program": "dft", "known_error": "On magnetic metals in our tests, it missed measured formation enthalpies by 0.08 eV per atom and volumes by 2% on average. Its competing phases and elements may have used any of our builds. Put on one zero, their energies agreed within 0.13 meV per atom in nine of ten, but about one magnetic run in fifty ended in another state."}, "notes": ["A learned potential took the relaxation's first steps, and DFT finished it. No distortion of lower symmetry was looked for, except any that an order of spins or orbitals brings, so the crystal may be unstable against one.", "The hull is built from a list of measured and predicted phases of these elements, in the same method. Most of those were relaxed by a learned potential and then loosely by DFT, which in a few left the potential's cell as it was.", "In our tests the cohesive energies of 22 transition metals missed by 0.4 eV per atom on average, and a compound carries its elements' errors in proportion.", "The states at the Fermi level are averaged over about 0.1 eV.", "The formation energy is relative to ferromagnetic fcc Ni, bcc V and orthorhombic S₈.", "Without a U, r²SCAN can turn an insulating sulfide or selenide with moments into a metal, as r²SCAN did GaV₄S₈ in our tests, though most such metals had no gap in HSE06 either.", "r²SCAN can give a metal moments that are too large, or that the real one lacks, and can choose the wrong order."], "values": {"formation_energy_eV_per_atom": -0.995, "energy_above_hull_meV_per_atom": 35, "cohesive_energy_eV_per_atom": 4.68, "band_gap_eV": 0.0, "states_at_fermi_level_per_eV_per_atom": 0.8, "unenhanced_sommerfeld_coefficient_mJ_per_K2_per_mol_of_atoms": 1.89, "density_g_per_cm3": 4.11, "volume_Å3_per_atom": 16.68, "magnetic_order": "ferrimagnetic", "kind_of_order_is_decided_in_this_method": true, "net_moment_μB_per_formula_unit": 2.01, "dimensions_of_bonding": 3, "is_polar": false, "nearest_neighbours_Å": {"Ni–S": 2.18, "V–S": 2.41}, "neighbours": {"Ni": "4 S at 2.18 Å [NiS₄ tetrahedron]", "V": "6 S at 2.41 Å [VS₆ octahedron]", "S": "1 Ni at 2.18 Å and 3 V at 2.41 Å"}, "shortest_distances_of_other_pairs_Å": {"V–V": 3.46}, "lowest_mixture_of_other_formulas": [{"formula": "V3S4", "space_group": "C2/m", "share_of_atoms": 0.667, "formation_energy_eV_per_atom": -1.304, "structure_is_from": "the Materials Project"}, {"formula": "Ni3S4", "space_group": "Fd-3m", "share_of_atoms": 0.333, "formation_energy_eV_per_atom": -0.484, "structure_is_from": "the Materials Project"}], "energy_above_that_mixture_meV_per_atom": 35}, "structure": {"origin_choice": 2, "cell": {"a": 9.775}, "sites": [["Ni", "8a", 0.125, 0.125, 0.125], ["V", "16d", 0.5, 0.5, 0.5], ["S", "32e", 0.254, 0.254, 0.254]], "relaxed_in": "r²SCAN", "before_relaxation": {"source": "a calculated one from the Alexandria database", "space_group": "Fd-3m", "origin_choice": 2, "cell": {"a": 9.704}, "sites": [["Ni", "8a", 0.125, 0.125, 0.125], ["V", "16d", 0.5, 0.5, 0.5], ["S", "32e", 0.2532, 0.2532, 0.2532]]}}, "notes_on_the_results": {"notes": ["Through its 4 S, Ni shares corners with 12 V. Through its 6 S, V shares edges with 6 V, and corners with 6 Ni.", "Another structure of this formula, one from the Materials Project in space group C2/m, lies 26 meV per atom below the crystal. That structure has a formation energy of −1.021 eV per atom and 16.1 Å³ per atom, and is listed with 7 atoms in its primitive cell. On its own mesh of k-points, that structure's gap is zero in r²SCAN (a full calculation may find another magnetic order, and a gap that differs by about 1 eV). The Materials Project or the COD lists a sample in that space group."]}, "run_times": {"relaxation_and_ground_state": ["The learned potential PET-OMat, first guess at the structure, which DFT may not use (14 atoms): 12 s on 4 vCPUs (Intel Xeon).", "r²SCAN single point (14 atoms, 4×4×4 k-mesh, spin-polarised): 25 s on 4 vCPUs (Intel Xeon).", "r²SCAN relaxation, 3 runs (spin-polarised): from 15 s (14 atoms, 6×6×6 k-mesh, 6 steps) to 2.1 min (28 atoms, 96 k-points, 12 steps) on 16 vCPUs, summing to 3.2 min.", "r²SCAN single point, 11 runs (14 atoms): from 9 s (6×6×6 k-mesh, light settings) to 29 s (6×6×6 k-mesh, spin-polarised, light settings) on 4 vCPUs (Intel Xeon), summing to 3.6 min.", "r²SCAN single point, 12 runs (spin-polarised): from 7 s (14 atoms, 6×6×6 k-mesh, light settings) to 53 s (28 atoms, 200 k-points) on 16 vCPUs, summing to 3.9 min.", "r²SCAN single point with band energies (14 atoms, 7×7×7 k-mesh, bands at 45 k-points, spin-polarised): 7 s on 16 vCPUs (AMD EPYC).", "r²SCAN single point with band energies, 2 runs (14 atoms, 7×7×7 k-mesh, bands at 2 k-points, spin-polarised): 13 to 20 s each on 4 vCPUs.", "Together these used 2.2 vCPU-hours."]}}